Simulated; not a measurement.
{"formula": "Cs3RbNa2As2", "space_group": "P3m1", "property": "effective masses", "method": {"name": "r²SCAN+rVV10 without spin–orbit coupling or phonons, as the bare bands' conductivity masses, averaged over each edge's carriers at 300 K", "program": "The DFT code and BoltzTraP2 26.3.1", "known_error": "We have no test on bands as narrow as its holes', whose masses depend strongly on the functional, and whose real carriers often hop as small polarons, while in our tests the electrons' masses of 12 semiconductors were 8% off HSE06's."}, "notes": ["A carrier's mass is the harmonic mean over directions.", "The distance to the next band is the least at one k-point, among the states within 0.1 eV of the edge."], "caution": "The crystal's structure or ground state is in some doubt; see the notes after the results.", "structure": {"cell": {"a": 5.422, "c": 11.96}, "sites": [["Cs", "1a", 0, 0, 0], ["Cs", "1a", 0, 0, 0.3247], ["Cs", "1b", "1/3", "2/3", 0.5092], ["Rb", "1b", "1/3", "2/3", 0.8273], ["Na", "1c", "2/3", "1/3", 0.1608], ["Na", "1c", "2/3", "1/3", 0.6763], ["As", "1a", 0, 0, 0.6745], ["As", "1b", "1/3", "2/3", 0.1616]], "relaxed_in": "r²SCAN+rVV10", "starting_structure": "a calculated one from the Open Quantum Materials Database"}, "values": {"electron_mass_mₑ": 0.19, "electron_masses_by_direction_mₑ": {"in the ab plane": 0.17, "along c": 0.25}, "electron_density_of_states_mass_mₑ": 0.18, "effective_density_of_conduction_states_at_300_K_per_cm3": 2e+18, "conduction_bottom_at": "Γ", "distance_to_the_next_conduction_band_eV": 1.61, "hole_mass_mₑ": 4.1, "hole_masses_by_direction_mₑ": {"in the ab plane": 3.6, "along c": 5.8}, "hole_density_of_states_mass_mₑ": 6.2, "effective_density_of_valence_states_at_300_K_per_cm3": 3.9e+20, "valence_top_at": "H", "distance_to_the_next_valence_band_eV": 0.0}, "ground_state": {"method": "r²SCAN+rVV10", "program": "dft", "energy_above_hull_meV_per_atom": 3, "magnetic_order": "none"}, "notes_on_the_results": {"notes": ["The remaining notes are on the crystal's structure and ground state.", "The crystal's strongest bonds, judged by their lengths, formed layers before its relaxation, and now form a three-dimensional network.", "At its size, the gap in r²SCAN+rVV10 is typically 20 to 40% too narrow, by our tests, and can be under half the real one."]}, "run_times": {"this_property": ["r²SCAN+rVV10 single point with band energies (8 atoms, 72 k-points, bands at 31 k-points): 34 s on 4 vCPUs (Intel Xeon).", "r²SCAN+rVV10 single point with band energies, 5 runs (8 atoms, 72 k-points): from 7 s (bands at 53 k-points) to 43 s (bands at 320 k-points) on 16 vCPUs, summing to 92 s.", "BoltzTraP2, band interpolation and Boltzmann transport (8 atoms, 6 bands, 371 irreducible k-points): 16 s on 4 vCPUs (AMD EPYC).", "Together these used 28 vCPU-minutes."]}}